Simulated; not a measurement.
{"formula": "Cs2Hg6S7", "space_group": "P4_2nm", "property": "relaxed structure and ground state", "method": {"name": "rev-vdW-DF2", "program": "VASP 6.6.1", "in_general": "The crystal is relaxed with density functional theory in VASP, a plane-wave PAW code, using rev-vdW-DF2, a nonlocal van der Waals functional, with spin. DFT starts from a learned potential's guess (PET-MAD or PET-OMat) where that lies near the starting structure, and from the starting structure too where the guess goes far. A few collinear magnetic orders are tried wherever a moment survives, and the relaxation keeps the starting symmetry unless such an order lowers it. All this is at 0 K, for perfectly ordered crystals, without zero-point energy, spin–orbit coupling or a Hubbard U. VASP gives the energies, forces and stresses, and our own optimiser moves the atoms and the cell, with the stress corrected for the finite cutoff."}, "structure": {"cell": {"a": 14.104, "c": 4.199}, "sites": [["Cs", "4c", 0.1698, 0.1698, 0], ["Hg", "4c", 0.4016, 0.4016, 0.0991], ["Hg", "8d", 0.0747, 0.6521, 0.0065], ["S", "2a", 0, 0, 0.2718], ["S", "4c", 0.3168, 0.3168, 0.5006], ["S", "8d", 0.0216, 0.3051, 0.5057]], "relaxed_in": "rev-vdW-DF2", "starting_structure": "a measured one from the Crystallography Open Database", "before_relaxation": {"space_group": "P4_2nm", "cell": {"a": 14.063, "c": 4.189}, "sites": [["Cs", "4c", 0.1689, 0.1689, 0], ["Hg", "4c", 0.4008, 0.4008, 0.1013], ["Hg", "8d", 0.0741, 0.6525, 0.0085], ["S", "2a", 0, 0, 0.2851], ["S", "4c", 0.3172, 0.3172, 0.5038], ["S", "8d", 0.0207, 0.308, 0.5071]]}}, "values": {"volume_Å3_per_atom": 27.84, "density_g_per_cm3": 6.73, "formation_energy_eV_per_atom": -0.452, "band_gap_eV": 0.62, "least_direct_gap_eV": 0.63, "magnetic_order": "none"}, "measured": ["Measured at 215 K: a = 14.063 Å and c = 4.189 Å (Bugaris and Ibers, Acta Crystallographica E, 2008; COD 2219453). The relaxed volume is 0.8% larger. In the measured cell, the relaxed fractional coordinates put every atom within 0.05 Å of its measured place."], "notes_on_the_results": {"notes": ["Relaxed Cs₂Hg₆S₇: space group P4_2nm, 30 atoms in the primitive cell, 27.84 Å³ per atom, 6.73 g/cm³", "Neighbours: Cs has 7 S at 3.51 to 3.61 Å. Hg1 has 3 S (1 at 2.39, 1 at 2.40 and 1 at 3.03 Å, the nearest two 170° apart) [HgS₃, flat, with angles of 89, 101 and 170°; 3 more S at 3.39 to 3.44 Å]. Hg2 has 4 S at 2.50 to 2.78 Å [HgS₄, with angles of 95 to 122°]. S1 has 2 Hg at 2.40 Å (110° apart) and 2 Cs at 3.57 Å. S2 has 4 Hg (1 at 2.39, 2 at 2.78 and 1 at 3.03 Å) and 2 Cs at 3.60 and 3.61 Å. S3 has 3 Hg (1 at 2.50, 1 at 2.57 and 1 at 2.58 Å) and 2 Cs at 3.51 and 3.54 Å. The shortest Hg–Hg distance is 3.93 Å.", "Formation energy: −0.452 eV per atom, from bcc Cs (space group Im-3m), β-Hg (space group I4/mmm; rev-vdW-DF2 puts this form 18 meV per atom lower than α-Hg) and orthorhombic S₈ (space group Fddd).", "Magnetism: no moments survive from a start with parallel spins.", "Band gap (rev-vdW-DF2): 0.62 eV, indirect, from a point near k = (0.22, 0, 0) to Γ. At their nearest, the two edges' k-points lie 0.10 Å⁻¹ apart. The least direct gap is 0.63 eV, at Γ. Here k is in the reciprocal axes of the conventional cell."]}, "run_times": {"this_calculation": ["VASP, rev-vdW-DF2 single point, 2 runs (30 atoms): 3.9 min (6 k-points, spin-polarised, light settings) and 4.5 min (32 k-points) on 32 vCPUs (AMD EPYC).", "The learned potential PET-OMat, finite-difference Hessian to precondition DFT's relaxation (30 atoms): 11 s on 4 vCPUs (AMD EPYC).", "VASP, rev-vdW-DF2 relaxation (30 atoms, 12 k-points, 3 steps): 12 min on 32 vCPUs (AMD EPYC).", "VASP, rev-vdW-DF2 single point with band energies (30 atoms, 32 k-points, bands at 55 k-points): 35 min on 32 vCPUs (Intel Xeon).", "Together these used 29 vCPU-hours."]}}